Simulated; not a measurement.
{"formula": "CoCr2O4", "space_group": "Fd-3m", "property": "relaxed structure and formation energy", "method": {"name": "r²SCAN+U (U = 2.3 eV on Co and 1 eV on Cr)", "program": "dft", "known_error": "On oxides and halides with a U in our tests, it missed measured formation enthalpies by 0.03 eV per atom and volumes by 1% on average. Its competing phases and elements may have used any of our builds. Put on one zero, their energies agreed within 0.13 meV per atom in nine of ten, but about one magnetic run in fifty ended in another state."}, "notes": ["A learned potential took the relaxation's first steps, and DFT finished it. No distortion of lower symmetry was looked for, except any that an order of spins or orbitals brings, so the crystal may be unstable against one.", "The hull is built from a list of measured and predicted phases of these elements, in the same method. Most of those were relaxed by a learned potential and then loosely by DFT, which in a few left the potential's cell as it was.", "The energies of the metals with a U, and of O₂, F₂ and Cl₂, each have a shift that is fitted to measured formation enthalpies.", "The formation energy is relative to Co's fitted energy, Cr's fitted energy and O₂'s fitted energy.", "In our tests on oxides, the gap in r²SCAN with a U missed measured ones by 0.5 eV on average, and was about as often too wide as too narrow.", "r²SCAN+U can choose the wrong magnetic order, or give one to a crystal that really has none."], "caution": "Some of these results are doubtful; see the notes after them.", "values": {"formation_energy_eV_per_atom": -2.13, "energy_above_hull_meV_per_atom": 0, "band_gap_eV": 2.66, "gap_is_direct": false, "least_direct_gap_eV": 2.67, "density_g_per_cm3": 5.18, "volume_Å3_per_atom": 10.4, "magnetic_order": "ferrimagnetic", "kind_of_order_is_decided_in_this_method": true, "net_moment_μB_per_formula_unit": 3.0, "dimensions_of_bonding": 3, "is_polar": false, "nearest_neighbours_Å": {"Co–O": 1.98, "Cr–O": 1.99}, "neighbours": {"Co": "4 O at 1.98 Å [CoO₄ tetrahedron]", "Cr": "6 O at 1.99 Å [CrO₆ octahedron, angles 84 to 96°]", "O": "1 Co at 1.98 Å and 3 Cr at 1.99 Å"}, "shortest_distances_of_other_pairs_Å": {"Cr–Cr": 2.95, "Co–Cr": 3.46, "Co–Co": 3.62}, "lowest_mixture_of_other_formulas": [{"formula": "Cr2O3", "space_group": "R-3c", "share_of_atoms": 0.714, "formation_energy_eV_per_atom": -2.375, "structure_is_from": "the Materials Project"}, {"formula": "CoO", "space_group": "P6_3mc", "share_of_atoms": 0.286, "formation_energy_eV_per_atom": -1.233, "structure_is_from": "the Materials Project"}], "energy_above_that_mixture_meV_per_atom": -81}, "measured": ["Measured at an unlisted temperature: a = 8.335 Å (Polyhedron, 1986; COD 9013147). The relaxed volume is 0.6% larger. In the measured cell, the relaxed fractional coordinates put every atom within 0.02 Å of its measured place.", "The measured enthalpy of formation is −2.12 eV per atom, at 298.15 K, from high-temperature equilibria, taken here to be of the form with space group Fd-3m (assessed by Ziemniak et al., Report LM-06K145, 2007).", "The measured magnetic order is ferrimagnetic, in a conical pattern, by neutron scattering, on a single crystal, at low temperature (quoted by Kassem et al., arXiv:2305.17856, 2023).", "The measured net moment is 0.08 μB per formula unit, the net moment of a conical spiral, on a single crystal (quoted by Heuver et al., arXiv:1508.02165, 2015).", "The measured Curie temperature is 94 K, from the heat capacity, on a polycrystal (Lawes et al., arXiv:cond-mat/0603307, 2006).", "The measured Weiss temperature is −600 K, on a bulk sample (quoted by Kassem et al., arXiv:2305.17856, 2023).", "The measured bulk modulus is 209 ± 8 GPa, by x-ray diffraction under pressure (Efthimiopoulos et al., Physical Review B, 2015).", "The measured heat capacity is 18.59 J/(K·mol of atoms), at 298.15 K, by adiabatic calorimetry (assessed by Ziemniak et al., Report LM-06K145, 2007).", "The measured standard entropy is 19.28 J/(K·mol of atoms), at 298.15 K, by adiabatic calorimetry (quoted by Ziemniak et al., Report LM-06K145, 2007).", "The measured highest Raman-active phonon that isn't an LO mode is 688 cm⁻¹, at 300 K, by Raman spectroscopy (Efthimiopoulos et al., Physical Review B, 2015).", "The measured spontaneous polarisation is about 0.0002 μC/cm², induced by the conical spin order below 26 K (quoted by Chupis, arXiv:1012.2024, 2010).", "A measured enthalpy of formation is usually for about 298 K, and from the elements in their standard states. It includes zero-point motion and the heat that the compound and its elements take up from 0 K, which a calculated formation energy leaves out.", "A real order can be non-collinear, or repeat over a longer distance than any of the few arrangements that are calculated.", "A measured moment includes the orbital part, which a calculation without spin–orbit coupling leaves out.", "Measured: band gap 2.5 eV (single crystal, 10 K, optical conductivity onset from reflectivity).", "Measured: density 5.14 g/cm³ (cubic).", "Measured: density 5.24 g/cm³ (spinel, X-ray density).", "Measured: formation enthalpy -1438 kJ/mol (298 K).", "Measured: formation enthalpy -342.1 kcal/mol (298 K).", "Measured: formation enthalpy -1430 kJ/mol (298 K, thermochemical tables).", "Measured: saturation moment per atom 0.0257 μB (spinel).", "Measured: saturation moment per atom 0.0257 μB (spinel, 0 K).", "Measured: volume 10.34 Å³/atom (diffraction)."], "structure": {"origin_choice": 2, "cell": {"a": 8.351}, "sites": [["Co", "8a", 0.125, 0.125, 0.125], ["Cr", "16d", 0.5, 0.5, 0.5], ["O", "32e", 0.2619, 0.2619, 0.2619]], "relaxed_in": "r²SCAN+U (U = 2.3 eV on Co and 1 eV on Cr)", "before_relaxation": {"source": "a measured one from the Crystallography Open Database", "space_group": "Fd-3m", "origin_choice": 2, "cell": {"a": 8.335}, "sites": [["Co", "8a", 0.125, 0.125, 0.125], ["Cr", "16d", 0.5, 0.5, 0.5], ["O", "32e", 0.261, 0.261, 0.261]]}}, "notes_on_the_results": {"notes": ["Through its 4 O, Co shares corners with 12 Cr. Through its 6 O, Cr shares edges with 6 Cr, and corners with 6 Co.", "The CoO in the mixture lies 4 meV per atom below its usual form, which is in space group Fm-3m (COD 1533087).", "No other structure of this formula was found to lie lower.", "The relaxed crystal is itself among the listed phases, one from the Materials Project, and the Materials Project or the COD lists a sample in its space group.", "Occupations of the d shells' natural orbitals, out of 1 for each spin, with U = 2.3 eV on Co and 1 eV on Cr: Co, majority 1.00 × 2, 0.99 × 3 and minority 0.99 × 2, 0.10 × 3; Cr, majority 0.98 × 3, 0.31 × 2 and minority 0.24 × 2, 0.09 × 3.", "The electrons with a U may settle in several states, and this is the lowest that a search found in this cell.", "The band gap is indirect, from a point near k = (0.82, 0.51, 0.16) to a point near k = (0.95, 0, 0). Both edges of the gap belong to the majority spin. The least direct gap within one spin lies at a point near k = (0.95, 0, 0). Here k is in the reciprocal axes of the conventional cell."]}, "run_times": {"relaxation_and_ground_state": ["r²SCAN+U single point, 18 runs: from 4 s (14 atoms, 4×4×4 k-mesh, light settings) to 52 s (28 atoms, 32 k-points, spin-polarised, light settings) on 4 vCPUs, summing to 3.9 min.", "r²SCAN+U search for the lowest filling of the orbitals, 2 runs (14 atoms, 16 k-points, spin-polarised, light settings): 5 to 26 s each on 4 vCPUs (Intel Xeon).", "r²SCAN+U relaxation, 3 runs (14 atoms, 4×4×4 k-mesh, spin-polarised): from 6 s (5 steps) to 18 s (6 steps) on 4 vCPUs, summing to 40 s.", "r²SCAN+U single point with band energies, 3 runs (14 atoms, 7×7×7 k-mesh, spin-polarised): from 11 s (bands at 20 k-points) to 27 s (bands at 34 k-points) on 4 vCPUs, summing to 60 s.", "Together these used 24 vCPU-minutes."]}}